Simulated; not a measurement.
{"formula": "C10H16N4Se3", "space_group": "P2_1", "property": "effective masses", "method": {"name": "r²SCAN+rVV10 without spin–orbit coupling or phonons, as the bare bands' conductivity masses, averaged over each edge's carriers at 300 K", "program": "The DFT code and BoltzTraP2 26.3.1"}, "notes": ["A carrier's mass is the harmonic mean over directions.", "The distance to the next band is the least at one k-point, among the states within 0.1 eV of the edge.", "A density-of-states mass gives the effective density of states at 300 K, and can lie under the conductivity mass where a band isn't parabolic.", "Coordinates of k are in the reciprocal axes of the conventional cell.", "The remaining notes are on the crystal's structure and ground state.", "In a crystal of molecules, the gap in r²SCAN+rVV10 was typically 35 to 45% narrower than by G₀W₀ in our tests."], "structure": {"cell": {"a": 5.15, "b": 10.486, "c": 12.758, "beta": 100.01}, "sites": [["C", "2a", 0.0009, 0, 0.1088], ["C", "2a", 0.0719, 0.7803, 0.6324], ["C", "2a", 0.0761, 0.9992, 0.749], ["C", "2a", 0.1405, 0.9038, 0.582], ["C", "2a", 0.1515, 0.3002, 0.3061], ["C", "2a", 0.1793, 0.5614, 0.9844], ["C", "2a", 0.1958, 0.4196, 0.1372], ["C", "2a", 0.3639, 0.1083, 0.6573], ["C", "2a", 0.3669, 0.4101, 0.6818], ["C", "2a", 0.4907, 0.8057, 0.2479], ["H", "2a", 0.0198, 0.3965, 0.8947], ["H", "2a", 0.0235, 0.438, 0.4775], ["H", "2a", 0.0081, 0.7105, 0.5698], ["H", "2a", 0.0512, 0.5338, 0.8167], ["H", "2a", 0.1599, 0.6653, 0.9797], ["H", "2a", 0.1852, 0.2174, 0.2587], ["H", "2a", 0.1588, 0.4138, 0.689], ["H", "2a", 0.2059, 0.0255, 0.1079], ["H", "2a", 0.2451, 0.7434, 0.6857], ["H", "2a", 0.292, 0.7922, 0.2654], ["H", "2a", 0.3132, 0.8949, 0.5439], ["H", "2a", 0.3349, 0.3218, 0.3602], ["H", "2a", 0.3816, 0.393, 0.5988], ["H", "2a", 0.3854, 0.5363, 0.9842], ["H", "2a", 0.4733, 0.8305, 0.1636], ["H", "2a", 0.4564, 0.5028, 0.7046], ["N", "2a", 0.089, 0.4074, 0.2318], ["N", "2a", 0.1116, 0.523, 0.0853], ["N", "2a", 0.1977, 1.0022, 0.6648], ["N", "2a", 0.3699, 0.1851, 0.7381], ["Se", "2a", 0.1465, 0.1294, 0.8475], ["Se", "2a", 0.4248, 0.3001, 0.0986], ["Se", "2a", 0.4553, 0.6255, 0.4546]], "relaxed_in": "r²SCAN+rVV10", "starting_structure": "a measured one from the Crystallography Open Database"}, "values": {"electron_mass_mₑ": 4.3, "electron_masses_by_direction_mₑ": {"at 5° from a": 2.8, "along b": 3.9, "at 5° from the normal to the ab plane": 12}, "electron_density_of_states_mass_mₑ": 3.4, "effective_density_of_conduction_states_at_300_K_per_cm3": 1.6e+20, "conduction_bottom_at": "zone-boundary point k = (0.5, 0, −0.5)", "distance_to_the_next_conduction_band_eV": 0.0, "hole_mass_mₑ": 6.8, "hole_masses_by_direction_mₑ": {"at 4° from a": 3.4, "along b": 8.0, "at 4° from the normal to the ab plane": 40}, "hole_density_of_states_mass_mₑ": 6.1, "effective_density_of_valence_states_at_300_K_per_cm3": 3.8e+20, "valence_top_at": "zone-boundary point k = (0, 0, 0.5)", "distance_to_the_next_valence_band_eV": 0.0}, "ground_state": {"method": "r²SCAN+rVV10", "program": "dft", "energy_above_hull_meV_per_atom": 181, "magnetic_order": "none"}, "notes_on_the_results": {"notes": ["The remaining notes are on the crystal's structure and ground state.", "Its volume ends 5% smaller than in the measured structure from which it began. The calculation leaves out thermal and zero-point expansion."], "on_the_method": {"known_error": "We have no test on crystals of molecules or on bands as narrow as its electrons' and holes', whose masses depend strongly on the functional, and whose real carriers often hop as small polarons."}}, "run_times": {"this_property": ["r²SCAN+rVV10 single point with band energies, 6 runs (66 atoms, 16 k-points): from 16 s (bands at 1 k-point) to 8.7 min (bands at 320 k-points) on 16 vCPUs (Intel Xeon), summing to 16 min.", "BoltzTraP2, band interpolation and Boltzmann transport (66 atoms, 8 bands, 223 irreducible k-points): 5 s on 4 vCPUs (AMD EPYC).", "Together these used 4.3 vCPU-hours."]}}